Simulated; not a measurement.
{"formula": "Nb2RhGa3", "space_group": "P6_3/mmc", "property": "orbital make-up of the electronic states", "method": {"name": "r²SCAN, with Löwdin's projections of the states", "program": "our DFT code", "known_error": "In our tests on 61 crystals, our DFT code and VASP agreed within 0.05 eV on a centre and 1 point on a share nine times in ten, but another choice of orbitals often changes a share by 10 to 60% of itself, and typically moves a centre by 0.1 eV, or by 0.3 for an early metal's d and 0.7 for a metal's p."}, "notes": ["Our DFT code projects the states on free atoms' orbitals, made orthogonal by Löwdin's method, and our own script averages over energy, so counts and shares are approximate.", "A shell's centre is the mean energy of the middle 80% of its filled states, over all its element's atoms, and its marks are the means around their 10% and 90% points. Its count includes its share of the bonds, so a formally empty shell has one too.", "Energies are from the Fermi level, and states are counted down to −12 eV, or −17 for Nb 4d, Ga 4s and Ga 4p. A shell may have gaps between its marks, so its centre is a mean and needn't be a level. Weight in a distant band can pull a mark far out, and the centre too.", "Densities of states are of both spins, and are converged to about 5%, except beside narrow peaks and in dips. Those at the Fermi level are averaged over about 0.1 eV, so beside a steep edge they take in its tail.", "The rest of the states lies in shells that aren't named, such as most elements' outer s, or in no orbital, as between the atoms. Most metals' empty p shells aren't projected on, so their neighbours' counts and shares take in part of that weight."], "values": {"filled_shells": {"Nb 4d": {"electrons_per_atom": 4.2, "centre_eV": -1.88, "lower_mark_eV": -5.2, "upper_mark_eV": -0.4}, "Rh 4d": {"electrons_per_atom": 8.3, "centre_eV": -2.96, "lower_mark_eV": -4.9, "upper_mark_eV": -1.0}, "Ga 4s": {"electrons_per_atom": 0.9, "centre_eV": -7.57, "lower_mark_eV": -10.4, "upper_mark_eV": -3.1}, "Ga 4p": {"electrons_per_atom": 2.2, "centre_eV": -3.97, "lower_mark_eV": -8.6, "upper_mark_eV": -1.1}}, "states_at_the_fermi_level_per_eV_per_atom": 0.47, "mean_states_per_eV_per_atom_in_ranges_from_the_fermi_level": {"−1.5 to 0 eV": 0.76, "−0.3 to 0 eV": 0.64, "0 to 0.3 eV": 0.44, "0 to 1.5 eV": 0.36}, "shares_at_the_fermi_level_percent": {"Nb 4d": 56, "Rh 4d": 23, "Ga 4p": 16, "Ga 4s": 1, "the rest": 4}, "states_at_the_fermi_level_per_eV_per_atom_of_its_element": {"Nb 4d": 0.8, "Rh 4d": 0.65, "Ga 4s": 0.009, "Ga 4p": 0.16}}, "structure": {"cell": {"a": 5.159, "c": 7.931}, "sites": [["Nb", "4f", "1/3", "2/3", 0.0722], ["Rh", "2a", 0, 0, 0], ["Ga", "6h", 0.8286, 0.6572, 0.25]], "relaxed_in": "r²SCAN", "starting_structure": "a calculated one from the Alexandria database"}, "ground_state": {"method": "r²SCAN", "program": "our DFT code", "energy_above_hull_meV_per_atom": 0, "magnetic_order": "none"}, "notes_on_the_results": {"notes": ["Within 1.5 eV of the Fermi level the density of states, per eV and atom and averaged over about 0.1 eV, is highest (1.01) at −0.90 eV. Within 1.5 eV of the Fermi level it is lowest (0.23) at the upper end of that range."]}, "run_times": {"this_property": ["Our DFT code, r²SCAN single point with density of states (12 atoms, 320 k-points, 2,025-point k-mesh for the density of states): 16 s on 16 vCPUs (AMD EPYC)."]}}